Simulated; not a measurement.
{"formula": "Sc2Ni2Ga", "space_group": "C2/c", "property": "plasma frequency and Fermi velocity", "method": {"name": "r²SCAN", "program": "The DFT code and BoltzTraP2 26.3.1", "known_error": "In our tests on 28 metals, its plasma frequencies missed the measured ones by 13% in the median and were mostly too high, most of all in the magnets Fe and FeSn, at 1.7 and 2.6 times the measured."}, "notes": ["BoltzTraP2 interpolated the bands from 988 irreducible k-points. The sums over the Fermi surface are at 300 K, without spin–orbit coupling. The plasma frequency is Drude's, unscreened. All electrons are taken to have one mean free path λ, which isn't calculated. Correlations that make electrons heavier are left out."], "caution": "The crystal's structure or ground state is in some doubt; see the notes after the results.", "structure": {"cell": {"a": 8.857, "b": 4.998, "c": 7.369, "beta": 104.84}, "sites": [["Sc", "8f", 0.1494, 0.1569, 0.1482], ["Ni", "8f", 0.134, 0.3591, 0.5006], ["Ga", "4e", 0, 0.6658, 0.25]], "relaxed_in": "r²SCAN", "starting_structure": "a calculated one from the Alexandria database"}, "values": {"plasma_frequency_eV": 3.18, "rms_fermi_velocity_1e5_m_per_s": 3.07, "resistivity_times_mean_free_path_1e-16_ohm_m2": 15.9, "lowest_plasma_frequency_eV": 2.41, "highest_plasma_frequency_eV": 3.88, "resistivity_times_mean_free_path_along_best_axis_1e-16_ohm_m2": 10.9, "resistivity_times_mean_free_path_along_worst_axis_1e-16_ohm_m2": 25.3}, "ground_state": {"method": "r²SCAN", "program": "dft", "energy_above_hull_meV_per_atom": 8, "magnetic_order": "none"}, "notes_on_the_results": {"notes": ["The plasma frequency is 3.88 eV at 2° from the normal to the ab plane, 3.08 along b and 2.41 at 2° from a, with a root mean square of 3.18. On their own k-mesh, these sums have 0.65 states per eV and atom at the Fermi level.", "The resistivity times λ is 10.9 × 10⁻¹⁶ Ω m² at 5° from the normal to the ab plane, 17.5 along b and 25.3 at 5° from a, with a harmonic mean of 15.9.", "The remaining notes are on the crystal's structure and ground state.", "The crystal lies 8 meV per atom above another structure of this formula, one built by analogy with a form of Y₂Ni₂Ga, in space group Immm."]}, "run_times": {"this_property": ["r²SCAN single point with band energies, 5 runs (10 atoms, 300 k-points): from 11 s (bands at 137 k-points) to 27 s (bands at 988 k-points) on 16 vCPUs (AMD EPYC), summing to 95 s.", "BoltzTraP2, band interpolation and Boltzmann transport, 3 runs (10 atoms, 7 bands): from 3 s (137 irreducible k-points) to 5 s (988 irreducible k-points) on 4 vCPUs (AMD EPYC), summing to 11 s.", "Together these used 26 vCPU-minutes."]}}